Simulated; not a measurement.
{"formula": "Cu2NbV3(PO4)6", "space_group": "P1", "property": "refractive index and optical absorption", "method": {"name": "r²SCAN+U by independent particles, moved to HSE06's gap, without excitons, local fields, phonons or spin–orbit coupling", "program": "dft", "known_error": "Our tests don't cover a spectrum that fails its checks."}, "notes": ["HSE06 can hold up moments and open a false gap in a compound that is really a metal, as many with one d electron or a mixed valence are.", "Coordinates of k are in the reciprocal axes of the conventional cell.", "The remaining notes are on the crystal's structure and ground state.", "r²SCAN binds monovalent Cu in oxides too weakly against divalent Cu and the metal, by about 0.1 eV for each Cu atom in our test against measurement. So it makes Cu₂O unstable against CuO and Cu, though the real one is stable.", "r²SCAN+U can choose the wrong magnetic order, or give one to a crystal that really has none.", "With a U, an order of the d orbitals can distort a crystal far more than it really does."], "caution": "Some of these results are doubtful; see the notes after them.", "values": {"refractive_index_at_589_nm": null, "onset_of_direct_absorption_at_1_per_μm_eV": null}, "structure": {"cell": {"a": 8.585, "b": 8.617, "c": 8.657, "alpha": 90.51, "beta": 119.05, "gamma": 119.74}, "sites": [["Cu", "1a", 0, 0, 0], ["Cu", "1a", 0.0927, 0.7482, 0.4131], ["Nb", "1a", 0.2246, 0.6909, 0.9421], ["V", "1a", 0.2262, 0.2004, 0.4535], ["V", "1a", 0.6447, 0.419, 0.0989], ["V", "1a", 0.6535, 0.9273, 0.6], ["P", "1a", 0.1578, 0.297, 0.7904], ["P", "1a", 0.1582, 0.5259, 0.2832], ["P", "1a", 0.4419, 0.0248, 0.7706], ["P", "1a", 0.4509, 0.1035, 0.2788], ["P", "1a", 0.7239, 0.5938, 0.7828], ["P", "1a", 0.7367, 0.8203, 0.2783], ["O", "1a", 0.1167, 0.4553, 0.7806], ["O", "1a", 0.158, 0.5606, 0.1103], ["O", "1a", 0.1597, 0.2537, 0.6227], ["O", "1a", 0.1757, 0.3637, 0.3126], ["O", "1a", 0.2565, 0.1006, 0.2569], ["O", "1a", 0.278, 0.0113, 0.57], ["O", "1a", 0.2927, 0.8323, 0.7841], ["O", "1a", 0.3318, 0.7147, 0.4509], ["O", "1a", 0.341, 0.9318, 0.1138], ["O", "1a", 0.3706, 0.3756, 0.9789], ["O", "1a", 0.5169, 0.7443, 0.0911], ["O", "1a", 0.5248, 0.1887, 0.9184], ["O", "1a", 0.5352, 0.4205, 0.6146], ["O", "1a", 0.5844, 0.0887, 0.4645], ["O", "1a", 0.5957, 0.2862, 0.2597], ["O", "1a", 0.623, 0.0246, 0.7814], ["O", "1a", 0.7188, 0.8529, 0.4394], ["O", "1a", 0.7318, 0.7771, 0.7713], ["O", "1a", 0.7377, 0.5693, 0.9632], ["O", "1a", 0.7883, 0.6683, 0.2912], ["O", "1a", 0.9117, 0.9928, 0.2745], ["O", "1a", 0.9364, 0.6396, 0.8089], ["O", "1a", 0.9522, 0.4918, 0.2616], ["O", "1a", 0.9798, 0.1241, 0.795]], "relaxed_in": "r²SCAN+U (U = 1 eV on V)", "starting_structure": "a calculated one from the Materials Project"}, "ground_state": {"method": "r²SCAN+U", "program": "dft", "energy_above_hull_meV_per_atom": 23, "magnetic_order": "ferrimagnetic"}, "notes_on_the_results": {"notes": ["The unshifted direct gap is under 0.15 eV. The dipoles grow as one over that gap, and a shift doesn't shrink them, so the absorption near the edge can be far too high. So none of the figures in these notes is given as a value.", "Optical spectrum by independent particles, in the DFT code with r²SCAN+U, without excitons, local fields, phonons or spin–orbit coupling. Every transition is moved up by 0.18 eV, which makes the least direct gap 0.29 eV, as in HSE06. That is also its band gap.", "The transition across r²SCAN+U's least direct gap, at the zone-boundary point k = (0.5, 0, 0), is weak: its Kane energy 2|p|²/m is 0.01 eV, as a mean over polarisations. No transition at that point up to 3.0 eV higher has a mean Kane energy of 1 eV. But absorption is strong just above that gap, from transitions at other k-points, so this one doesn't describe the edge, which is given no Kane energy.", "Averaged over polarisations, absorption reaches 1 per μm (10⁴ cm⁻¹) at 0.29 eV, which is at the band gap of 0.29 eV, and 10 per μm at 0.31 eV. At 589 nm (2.10 eV) it is 1.3 per μm.", "The polarisations' onsets lie close together: their spread, from where one reaches 1 per μm to where all do, is 0.01 eV.", "Up to 7 eV, the mean ε₂, smoothed by 0.1 eV, has peaks of 0.39 at 1.6 eV, 0.75 at 2.6 eV, 2.4 at 4.9 eV and 1.9 at 6.4 eV.", "With the ions held, the mean permittivity is 10.32 in the static limit, for a long-wave index of 3.21 and a birefringence of 2.089. At 589 nm the mean refractive index is 1.94 (1.89 at 23° from a, 1.92 at 38° from c and 2.00 at 38° from b), with a birefringence of 0.115. That photon's energy lies above the direct gap, so the index there is the real part of a complex one, and can change fast with the wavelength. The mean index rises by 0.1413 from 656 to 486 nm, for an Abbe number of 6.6, which doesn't count, since the crystal absorbs at or near those wavelengths.", "Sunlight (AM1.5G) offers 69.0 mA/cm² above the band gap of 0.29 eV, of which a film 500 nm thick on a mirror, with no reflection at its front, absorbs 56.4. With only the radiative loss of a perfect absorber with that gap, the film's efficiency would be 3.5%.", "The shift exceeds the gap that it corrects, so the strength of the absorption near the edge is uncertain. In a magnet one shift for all transitions is crude, and those within an ion's own shell, which colour many such crystals, are missing.", "The remaining notes are on the crystal's structure and ground state.", "The crystal's relaxation moved far from the starting structure.", "The crystal's relaxation began in space group R3 with 36 atoms in the primitive cell, and didn't keep that symmetry.", "The crystal has moments on Cu, which has no U, and in our tests on such compounds so narrow a gap in r²SCAN+U was typically a seventh of HSE06's."]}, "run_times": {"this_property": ["HSE06 single point with band energies, 3 runs (36 atoms, 3×3×3 k-mesh, spin-polarised): from 2.9 min (bands at 7 k-points) to 4.0 min (bands at 11 k-points) on 32 vCPUs (AMD EPYC), summing to 10 min.", "PBEsol+U single point, 2 runs (36 atoms, 8 k-points, spin-polarised): 29 to 43 s each on 4 vCPUs (AMD EPYC).", "PBEsol+U search for the lowest filling of the orbitals (36 atoms, 8 k-points, spin-polarised, light settings): 18 min on 4 vCPUs (AMD EPYC).", "r²SCAN+U single point with independent-particle optics (36 atoms, 120 k-points, 60-point k-mesh for the optics, 256 bands, k·p interpolation between the k-points, spin-polarised): 4.5 min on 16 vCPUs (AMD EPYC).", "r²SCAN+U single point with independent-particle optics (36 atoms, 120 k-points, 1 k-point for the optics, 61 empty bands, spin-polarised): 8.7 min on 16 vCPUs (AMD EPYC).", "Together these used 10 vCPU-hours."]}}